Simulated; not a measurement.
{"formula": "LaYO3", "space_group": "Ibca", "property": "electronic permittivity and Born charges", "method": {"name": "HSE06 perturbation theory, with the ions held, on the structure from r²SCAN", "program": "dft", "known_error": "In our tests of HSE06 on 19 crystals without moments, the electronic permittivity was typically 2% from the measured one, and at worst 35% too low."}, "notes": ["The indices and the reflectance, at normal incidence, hold well below the gap and above the vibrations, and the polarisability is by Clausius and Mossotti's relation. A single permittivity is a mean over directions, and the single index and the reflectance follow from the mean electronic permittivity. The principal indices are listed lowest first, and the birefringence is their spread.", "Tensors have x along a and y in the plane of a and b, and a Born tensor is that of the atom at its site's listed position, with a row for each direction of the field. An element's sites are numbered in the structure's order.", "The structure's stability wasn't tested in HSE06.", "The remaining notes are on the crystal's structure and ground state.", "The gap in r²SCAN is typically 20 to 30% too narrow, by our tests."], "caution": "The crystal's structure or ground state is in some doubt; see the notes after the results.", "values": {"electronic_permittivity": 3.62, "refractive_index": 1.9, "principal_refractive_indices": [1.898, 1.904, 1.906], "birefringence": 0.009, "reflectance_below_the_gap": 0.097, "electronic_polarisability_Å3_per_formula_unit": 9.25, "electronic_permittivity_tensor": [[3.6, 0, 0], [0, 3.63, 0], [0, 0, 3.63]], "born_charges_e": [{"site": "La1", "mean": 3.99, "tensor": [[3.93, 0.45, 0.63], [0.43, 3.99, -0.45], [0.59, -0.41, 4.06]]}, {"site": "La2", "mean": 3.9, "tensor": [[4.04, 0, 0.42], [0, 3.75, 0], [0.38, 0, 3.92]]}, {"site": "Y1", "mean": 3.61, "tensor": [[3.45, 0, 0], [0, 3.62, -0.25], [0, -0.34, 3.76]]}, {"site": "Y2", "mean": 3.63, "tensor": [[3.57, -0.35, 0], [-0.39, 3.83, 0], [0, 0, 3.48]]}, {"site": "O1", "mean": -2.53, "tensor": [[-2.43, -0.06, 0.27], [-0.06, -2.4, -0.31], [0.25, -0.24, -2.76]]}, {"site": "O2", "mean": -2.49, "tensor": [[-2.7, 0.18, 0.12], [0.22, -2.39, -0.03], [0.2, -0.07, -2.39]]}, {"site": "O3", "mean": -2.54, "tensor": [[-2.37, -0.34, 0.02], [-0.28, -2.8, -0.28], [0.05, -0.27, -2.46]]}]}, "structure": {"cell": {"a": 10.971, "b": 10.992, "c": 11.023}, "sites": [["La", "8a", 0, 0, 0], ["La", "8d", 0.25, 0.2236, 0], ["Y", "8c", 0.2182, 0, 0.25], ["Y", "8e", 0, 0.25, 0.2779], ["O", "16f", 0.098, 0.142, 0.1342], ["O", "16f", 0.1308, 0.1037, 0.8497], ["O", "16f", 0.1404, 0.1262, 0.3907]], "relaxed_in": "r²SCAN", "starting_structure": "an ordered model of a disordered alloy, made by putting other elements into a structure from the Materials Project or the Crystallography Open Database and relaxing it with the learned potential PET-OMat"}, "ground_state": {"method": "r²SCAN", "program": "dft", "energy_above_hull_meV_per_atom": 32, "magnetic_order": "none"}, "notes_on_the_results": {"notes": ["The remaining notes are on the crystal's structure and ground state.", "Another structure of this formula, one from the Materials Project in space group Pnma, lies 16 meV per atom below the crystal."]}, "run_times": {"this_property": ["HSE06 single point (40 atoms, 4 k-points): 29 s on 16 vCPUs (AMD EPYC).", "HSE06 DFPT permittivity and Born charges with their ground state (40 atoms, 4 k-points): 11 min on 16 vCPUs (AMD EPYC).", "Together these used 3.2 vCPU-hours."]}}